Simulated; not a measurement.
{"formula": "Mg2ZnN2", "space_group": "I4/mmm", "property": "Seebeck coefficient against doping and temperature", "of": {"carriers": "electrons"}, "method": {"name": "Boltzmann equation at a constant relaxation time, on r²SCAN's bands with spin–orbit coupling", "program": "The DFT code and BoltzTraP2 26.3.1", "known_error": "In our tests on 18 doped crystals with gaps under 1 eV in r²SCAN, it missed 76 measured coefficients by 24 μV/K in the median, and nine in ten by under 100."}, "notes": ["BoltzTraP2 interpolated the bands from 475 k-points that symmetry leaves distinct, and misses further points near the edges by about 1 meV.", "Each mass is that of one parabolic band with as many electrons and the same conductivity or Seebeck coefficient. Those are of the electrons alone, and count the undoped crystal's own among them.", "The values without an axis are for grains of all orientations side by side.", "While one sign of carrier conducts, the coefficient depends on how the relaxation time changes with energy, and not on its length. The second set of values has scattering in proportion to the density of states, which in doped crystals missed measurements by more, nearly always falling short, and sometimes had the wrong sign.", "The highest power factor is sought among the dopings of 10¹⁷ to 10²¹ per cm³ that give the coefficient the carriers' own sign, and leave the Fermi level within 0.5 eV of the gap.", "Doping only moves the Fermi level in the static crystal's bands, which is crude at 10²¹ per cm³. Phonon drag and polarons are left out, and whether the crystal can be so doped or so heated isn't calculated."], "caution": "Some of these results are doubtful; see the notes after them.", "values": {"net_doping_per_cm3": [1e+18, 1e+19, 1e+20, 1e+21], "seebeck_coefficient_microvolt_per_K": {"300 K": [-509, -314, -136, -38], "600 K": [-570, -406, -216, -75], "900 K": [-190, -380, -268, -108]}, "seebeck_coefficient_with_scattering_by_density_of_states_microvolt_per_K": {"300 K": [-456, -262, -95, -9], "600 K": [-538, -349, -162, -32], "900 K": [-398, -378, -208, -59]}, "seebeck_coefficient_by_axis_microvolt_per_K": {"a": {"300 K": [-511, -315, -138, -43], "600 K": [-569, -410, -221, -83], "900 K": [-152, -375, -276, -117]}, "c": {"300 K": [-506, -310, -133, -27], "600 K": [-573, -397, -206, -56], "900 K": [-284, -390, -251, -84]}}, "conductivity_over_relaxation_time_1e18_per_ohm_m_s": {"300 K": [0.064, 0.64, 6.2, 49], "600 K": [0.063, 0.59, 5.8, 48], "900 K": [0.35, 0.67, 5.4, 46]}, "conductivity_over_relaxation_time_by_axis_1e18_per_ohm_m_s": {"a": {"300 K": [0.062, 0.62, 6.0, 52], "600 K": [0.062, 0.59, 5.8, 51], "900 K": [0.37, 0.68, 5.5, 50]}, "c": {"300 K": [0.069, 0.69, 6.6, 44], "600 K": [0.065, 0.61, 5.9, 41], "900 K": [0.31, 0.63, 5.1, 37]}}, "undoped_seebeck_coefficient_microvolt_per_K": {"600 K": -217, "900 K": -138}, "undoped_seebeck_coefficient_with_scattering_by_density_of_states_microvolt_per_K": {"600 K": -583, "900 K": -391}, "undoped_seebeck_coefficient_by_axis_microvolt_per_K": {"a": {"600 K": -153, "900 K": -95}, "c": {"600 K": -364, "900 K": -246}}, "undoped_conductivity_over_relaxation_time_1e18_per_ohm_m_s": {"600 K": 0.018, "900 K": 0.33}, "undoped_conductivity_over_relaxation_time_by_axis_1e18_per_ohm_m_s": {"a": {"600 K": 0.019, "900 K": 0.36}, "c": {"600 K": 0.016, "900 K": 0.29}}, "undoped_carriers_of_each_sign_per_cm3": {"600 K": 2.1e+17, "900 K": 4.1e+18}, "fermi_level_above_the_conduction_band_bottom_eV": {"300 K": [-0.09, -0.03, 0.06, 0.27], "600 K": [-0.23, -0.11, 0.02, 0.26], "900 K": [-0.28, -0.21, -0.03, 0.24]}, "conductivity_mass_in_electron_masses": {"300 K": [0.44, 0.44, 0.46, 0.57], "600 K": [0.47, 0.47, 0.49, 0.59], "900 K": [0.51, 0.52, 0.53, 0.62]}, "seebeck_mass_in_electron_masses": {"300 K": [1.1, 1.1, 1.2, 1.3], "600 K": [1.2, 1.2, 1.2, 1.3], "900 K": [1.2, 1.2, 1.2, 1.3]}, "highest_power_factor_over_relaxation_time_1e10_W_per_m_K2_s": {"300 K": 12, "600 K": 32, "900 K": 55}, "doping_at_that_power_factor_per_cm3": {"300 K": 1e+20, "600 K": 3e+20, "900 K": 6e+20}, "seebeck_coefficient_at_that_power_factor_microvolt_per_K": {"300 K": -132, "600 K": -137, "900 K": -142}, "gap_of_these_bands_eV": 0.73}, "structure": {"cell": {"a": 3.128, "c": 12.132}, "sites": [["Mg", "4e", 0, 0, 0.3277], ["Zn", "2a", 0, 0, 0], ["N", "4e", 0, 0, 0.1504]], "relaxed_in": "r²SCAN", "starting_structure": "a calculated one, made by putting other elements into a structure from the Materials Project or the Crystallography Open Database and relaxing it with the learned potential PET-OMat"}, "ground_state": {"method": "r²SCAN", "program": "dft", "energy_above_hull_meV_per_atom": 62, "magnetic_order": "none"}, "notes_on_the_results": {"notes": ["The undoped crystal's own electrons and holes change the coefficient by 10 μV/K or more up to 10¹⁸ per cm³ at 600 K and up to 10¹⁹ at 900 K, and the second set's often at heavier doping and lower temperature too. Those values hang on the gap, and on giving electrons and holes the same relaxation time. r²SCAN usually makes a gap too narrow. HSE06 gives these bands a gap of 1.33 eV.", "The bands have a gap of 0.73 eV, against a gap of 0.74 eV without spin–orbit coupling.", "Within 0.3 eV of their bottom, the conduction bands have minima at a point near k = (0.44, 0, 0.99) (4 valleys). Here k is in the reciprocal axes of the conventional cell. Valleys with a barrier of under 15 meV between them count as one.", "The undoped values hang on the gap, and the coefficient above all on the assumption that electrons and holes have the same relaxation time. At 300 K the gap is too wide for the sums to give them.", "The remaining notes are on the crystal's structure and ground state.", "The crystal lies 62 meV per atom above another structure of this formula, one from our own calculations in space group I4/mmm too but with its atoms arranged differently.", "At its size, the gap in r²SCAN is typically 20 to 40% too narrow, by our tests, and can be under half the real one."]}, "run_times": {"this_property": ["r²SCAN+SOC single point with band energies (5 atoms, 400 k-points, bands at 72 k-points): 15 s on 4 vCPUs (AMD EPYC).", "r²SCAN+SOC single point with band energies, 2 runs (5 atoms, 400 k-points): 7 s (bands at 193 k-points) and 10 s (bands at 250 k-points) on 16 vCPUs (AMD EPYC).", "BoltzTraP2, band interpolation and Boltzmann transport (5 atoms, 5 bands, 475 irreducible k-points): 7 s on 4 vCPUs (Intel Xeon).", "BoltzTraP2, band interpolation and search for valleys (5 atoms, 5 bands, 475 irreducible k-points): 6 s on 4 vCPUs (Intel Xeon).", "Together these used 6.4 vCPU-minutes."]}}